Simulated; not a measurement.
{"formula": "Ti2WCu", "space_group": "Fm-3m", "property": "Bader charges", "method": {"name": "r²SCAN, with Bader's analysis of the density", "program": "our DFT code", "known_error": "In our tests on over 100 crystals, our DFT code's and VASP's mean charges of an element differed by 0.01 e in the median, and by about 0.3 e at most, in perchlorates, where our DFT code's match a calculation with all the electrons."}, "notes": ["A Bader charge is not an oxidation state: in a salt it's usually smaller, and in an alloy it also counts how the atoms share the space.", "Our own script averages the atoms' charges, and gives any maximum of the density on a bond between two like atoms of a non-metal or metalloid to those atoms.", "Electrons between the atoms, as in an electride, count as an atom's unless the density has a maximum there.", "The values leave out spin–orbit coupling."], "structure": {"cell": {"a": 6.21}, "sites": [["Ti", "8c", 0.25, 0.25, 0.25], ["W", "4a", 0, 0, 0], ["Cu", "4b", 0.5, 0.5, 0.5]], "relaxed_in": "r²SCAN", "starting_structure": "a calculated one from the Alexandria database"}, "values": {"mean_charges_e": {"Ti": 1.21, "W": -1.53, "Cu": -0.89}, "mean_basin_volumes_Å3": {"Ti": 10.3, "W": 23.5, "Cu": 15.7}}, "ground_state": {"method": "r²SCAN", "program": "our DFT code", "energy_above_hull_meV_per_atom": 102, "magnetic_order": "none"}, "run_times": {"this_property": ["Our DFT code, r²SCAN single point with Bader charges (4 atoms, 15×15×15 k-mesh): 22 s on 4 vCPUs (Intel Xeon)."]}}